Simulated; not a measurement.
{"material": "amorphous SiO₂/largely crystalline HfO₂ with an oxide layer of 75% Be and 25% Ta", "family": "dipole layers between amorphous silica and largely crystalline hafnia", "design": {"dopant": "Be", "codopant": "Ta", "share": 25}, "added_cations_1e14_per_cm2": {"Be": 5.44, "Ta": 1.81}, "method": "Learned potentials made this structure. NEP89 quenched the two films, and PET-MAD relaxed them, and then, with every mass set to 25 u, melted the middle of the stack at 5000 K, held it at 3200 K for 4.5 ps, cooled it to 1400 K in 9 ps and then to 100 K, and relaxed it. r²SCAN at 500 eV (PAW, Γ point, dipole correction) then relaxed it for up to 12 steps, towards 0.12 eV/Å. Atoms tagged 0 stayed where the potentials put them, and those tagged 2 moved as one body. The undoped stacks' and crystalline oxides' values were calculated beforehand in the DFT code, with the same PAW files. A threshold shift is the vacuum step of a blank, which is the same stack with a layer of HfO₂, less this stack's.", "check_against_measurements": "This method missed its check: for six elements, differences between mean shifts were 0.32 V off, where 0.25 was allowed and predicting no change gives 0.44. That supports a large change's direction, and not its size. The other quantities are unchecked. No measured shift was compared for Be.", "limits": "There is no silicon channel, gate metal or fixed charge, and the layer was put at the interface by hand. The potentials have no explicit long-range electrostatics. PET-MAD's energies favour large dipoles more than r²SCAN's do, so it probably exaggerates differences between layers. The slab's free faces can set its gap. The melt's height is fixed by an assumed volume for each oxide, which the added thickness mostly repeats.", "note": "This is one small glass. Its step scatters from glass to glass by 0.6 to 1.2 V, depending on the layer, so only the mean of many is a prediction. A state's shares are as the DFT code divides it among the atoms, and another division would give other shares.", "zero_of_the_shifts": "The blank only adds HfO₂ to HfO₂, which should shift nothing, yet its vacuum step lies 0.26 ± 0.05 V from that of the stack with no layer, for an unknown cause. So the zero of these shifts is unsure by about that much, and those from the blank were mostly more negative than the measured ones.", "threshold_shift_of_all_cells_V": {"mean": 0.172, "standard_error": 0.075, "cells": 128, "mean_from_the_stack_with_no_layer": 0.437}, "r2SCAN": {"vacuum_step_hafnia_less_silica_eV": -0.833, "slab_gap_eV": 4.004, "highest_filled_state_shares": {"O": 0.94, "Si": 0.0, "Hf": 0.05, "Be": 0.0, "Ta": 0.0}, "lowest_empty_state_shares": {"O": 0.42, "Si": 0.0, "Hf": 0.55, "Be": 0.0, "Ta": 0.02}, "threshold_shift_V": -0.519, "largest_force_left_eV_per_angstrom": 0.072, "dopants": {"Be": {"effective_coordination_number": 3.32, "oxygen_bond_angstrom": 1.593, "share_of_its_oxygens_on_Si": 0.32, "share_of_its_oxygens_on_Hf": 0.79}, "Ta": {"effective_coordination_number": 4.17, "oxygen_bond_angstrom": 1.902, "share_of_its_oxygens_on_Si": 0.0, "share_of_its_oxygens_on_Hf": 0.8}}, "Si_O_Si_bridges": 44, "oxygens_on_one_Si": 8, "O_O_bonds": 0}, "structure_from_the_learned_potentials": {"cell_angstrom": [10.5, 10.5, 28.0], "elements": "O O O O Si O O Si O Si O Si O O O O O Si Si O O Si Si Si O Si O O O Si O O O Si Si O O O Si O Si O O Si O Si O O Si O O O O O Si O O O O O O Si O Si Si O O O Si O O Si O O Hf O O O O O Hf O Hf Hf O O O Hf Hf O Hf Hf O O Hf Hf O O O O O O O O O Hf O O Hf Hf O O O O O O O Hf O O O Hf Hf Hf O Hf Hf O O O Hf O O O Hf O O O Hf O Hf O Hf O O O O O O Be Be O Be O O O O Ta Ta Be Be Be O", "tags": "1110101011001110101010100111111101010000011100000000000110011100111100011122121222121121222221111111221212212122121121211121112222122112211121221111111111111111111", "positions_angstrom": [[3.589, 5.028, 11.901], [7.811, 8.409, 9.639], [9.456, 2.965, 12.376], [5.884, 2.443, 5.549], [2.483, 9.301, 12.611], [0.564, 1.267, 5.464], [6.977, 1.972, 12.155], [8.22, 1.629, 8.349], [8.938, 6.111, 9.423], [4.233, 5.111, 10.371], [4.979, 0.571, 7.314], [3.121, 4.092, 7.731], [7.236, 9.092, 12.067], [0.581, 9.394, 9.532], [4.053, 9.401, 12.136], [8.508, 2.124, 5.309], [9.331, 10.33, 11.059], [9.2, 8.319, 5.926], [1.49, 8.184, 9.045], [8.0, 7.351, 5.32], [5.567, 1.051, 9.833], [5.835, 0.018, 8.567], [8.466, 8.926, 11.053], [1.862, 1.843, 8.826], [3.276, 1.653, 5.68], [4.402, 7.779, 9.115], [8.373, 2.123, 9.885], [3.191, 4.932, 9.13], [10.373, 5.352, 11.642], [10.069, 6.509, 10.533], [7.849, 4.375, 11.378], [0.914, 6.815, 9.698], [7.012, 6.582, 7.597], [9.103, 4.611, 12.446], [3.934, 6.487, 6.218], [2.99, 8.368, 9.616], [9.583, 1.3, 7.546], [5.411, 6.386, 5.524], [4.66, 1.943, 6.498], [0.157, 7.94, 5.277], [6.974, 6.236, 5.996], [1.482, 10.333, 11.825], [3.155, 2.0, 9.768], [8.157, 2.752, 11.356], [1.915, 0.639, 7.734], [9.534, 1.0, 5.942], [1.792, 3.168, 7.863], [2.84, 7.321, 5.359], [8.152, 7.243, 8.557], [7.395, 0.229, 8.161], [2.162, 9.77, 5.473], [4.149, 7.168, 7.66], [7.429, 4.682, 5.677], [3.195, 5.057, 6.444], [1.643, 8.293, 5.856], [4.377, 2.136, 12.042], [4.915, 6.58, 10.123], [9.048, 9.944, 5.675], [7.467, 2.858, 7.591], [5.193, 9.67, 16.296], [5.157, 3.754, 10.25], [5.681, 2.051, 13.1], [4.41, 3.12, 7.588], [1.981, 0.748, 6.089], [4.605, 2.217, 10.396], [0.686, 1.476, 9.898], [5.412, 9.031, 8.969], [2.55, 9.828, 14.185], [7.337, 3.072, 5.983], [9.196, 7.953, 7.529], [1.437, 8.235, 7.453], [0.4, 0.042, 10.636], [5.372, 7.835, 14.347], [3.852, 3.135, 19.136], [2.224, 0.452, 22.295], [0.472, 6.851, 22.72], [2.83, 8.564, 16.742], [2.227, 9.699, 20.711], [7.576, 8.508, 19.076], [5.725, 9.706, 20.708], [9.223, 0.453, 22.293], [5.724, 7.179, 20.908], [8.714, 10.294, 18.774], [5.724, 0.456, 22.292], [8.004, 5.771, 18.424], [5.295, 3.436, 13.867], [5.724, 1.929, 20.902], [5.58, 2.15, 18.437], [7.475, 8.293, 21.191], [7.475, 4.41, 22.664], [5.724, 5.705, 22.296], [0.476, 3.038, 21.193], [3.975, 4.41, 22.668], [0.523, 3.029, 19.039], [4.356, 3.547, 15.787], [1.012, 3.482, 15.399], [2.814, 4.034, 14.078], [2.438, 3.819, 16.753], [0.312, 5.611, 18.494], [1.57, 0.629, 17.949], [0.474, 4.408, 22.665], [9.225, 7.174, 20.899], [8.668, 0.19, 14.754], [7.477, 6.853, 22.718], [4.468, 5.649, 15.706], [7.475, 3.043, 21.191], [2.224, 7.171, 20.905], [0.495, 8.476, 19.0], [3.973, 8.291, 21.195], [9.232, 4.109, 18.413], [7.475, 9.66, 22.666], [0.473, 9.658, 22.662], [7.515, 3.097, 19.072], [2.224, 1.921, 20.904], [3.999, 8.503, 19.167], [5.622, 7.326, 17.46], [3.972, 6.851, 22.723], [5.723, 5.65, 18.647], [9.225, 1.924, 20.904], [0.598, 5.271, 14.425], [5.567, 1.966, 16.445], [2.232, 4.608, 18.661], [3.974, 3.042, 21.193], [2.135, 6.021, 13.394], [5.558, 4.146, 17.459], [2.287, 9.449, 18.525], [2.224, 5.702, 22.297], [5.724, 4.457, 20.71], [3.974, 1.601, 22.719], [3.976, 9.66, 22.668], [5.689, 9.356, 13.199], [7.473, 1.603, 22.717], [9.222, 9.702, 20.708], [9.954, 3.742, 16.536], [5.609, 9.424, 18.305], [9.225, 4.451, 20.707], [0.474, 1.6, 22.723], [9.119, 9.221, 17.182], [9.451, 7.214, 17.95], [2.661, 7.222, 14.815], [9.224, 5.704, 22.291], [3.732, 5.828, 18.705], [0.475, 8.288, 21.19], [2.226, 4.45, 20.712], [9.654, 1.217, 17.654], [9.494, 6.647, 16.158], [6.949, 0.526, 18.518], [1.955, 7.769, 12.412], [0.518, 9.101, 15.383], [0.547, 1.672, 18.227], [4.879, 0.705, 15.744], [8.692, 5.306, 13.797], [1.986, 8.657, 15.331], [3.522, 1.567, 15.311], [0.877, 1.451, 15.129], [4.383, 0.498, 18.539], [9.527, 7.753, 11.431], [9.986, 0.042, 15.876], [4.408, 7.494, 15.927], [2.318, 0.781, 14.848], [3.912, 3.821, 12.974], [9.625, 5.825, 14.9], [5.638, 0.708, 13.995]]}, "structure_after_r2SCAN": {"cell_angstrom": [10.5, 10.5, 28.0], "elements": "O O O O Si O O Si O Si O Si O O O O O Si Si O O Si Si Si O Si O O O Si O O O Si Si O O O Si O Si O O Si O Si O O Si O O O O O Si O O O O O O Si O Si Si O O O Si O O Si O O Hf O O O O O Hf O Hf Hf O O O Hf Hf O Hf Hf O O Hf Hf O O O O O O O O O Hf O O Hf Hf O O O O O O O Hf O O O Hf Hf Hf O Hf Hf O O O Hf O O O Hf O O O Hf O Hf O Hf O O O O O O Be Be O Be O O O O Ta Ta Be Be Be O", "tags": "1110101011001110101010100111111101010000011100000000000110011100111100011122121222121121222221111111221212212122121121211121112222122112211121221111111111111111111", "positions_angstrom": [[3.604, 4.901, 11.812], [7.847, 8.391, 9.673], [9.487, 2.948, 12.392], [5.884, 2.443, 5.549], [2.619, 9.046, 12.462], [0.564, 1.267, 5.464], [7.004, 1.976, 12.097], [8.22, 1.629, 8.349], [8.964, 6.088, 9.374], [4.283, 5.09, 10.325], [4.979, 0.571, 7.314], [3.121, 4.092, 7.731], [7.288, 8.95, 12.156], [0.553, 9.352, 9.5], [4.227, 9.17, 12.176], [8.508, 2.124, 5.309], [9.408, 10.253, 11.152], [9.2, 8.319, 5.926], [1.508, 8.172, 9.035], [8.0, 7.351, 5.32], [5.594, 1.051, 9.812], [5.835, 0.018, 8.567], [8.5, 8.861, 11.12], [1.862, 1.843, 8.826], [3.276, 1.653, 5.68], [4.419, 7.779, 9.116], [8.444, 2.058, 9.883], [3.208, 4.932, 9.115], [10.473, 5.306, 11.564], [10.109, 6.481, 10.462], [7.962, 4.337, 11.246], [0.947, 6.77, 9.618], [7.012, 6.582, 7.597], [9.15, 4.605, 12.377], [3.934, 6.487, 6.218], [3.008, 8.386, 9.601], [9.583, 1.3, 7.546], [5.411, 6.386, 5.524], [4.66, 1.943, 6.498], [0.157, 7.94, 5.277], [6.974, 6.236, 5.996], [1.649, 10.17, 11.721], [3.181, 2.019, 9.71], [8.211, 2.719, 11.331], [1.915, 0.639, 7.734], [9.534, 1.0, 5.942], [1.792, 3.168, 7.863], [2.84, 7.321, 5.359], [8.152, 7.243, 8.557], [7.395, 0.229, 8.161], [2.162, 9.77, 5.473], [4.149, 7.168, 7.66], [7.429, 4.682, 5.677], [3.195, 5.057, 6.444], [1.643, 8.293, 5.856], [4.379, 2.103, 11.934], [4.94, 6.57, 10.102], [9.048, 9.944, 5.675], [7.467, 2.858, 7.591], [5.291, 9.302, 15.639], [5.225, 3.751, 10.163], [5.676, 1.928, 12.986], [4.41, 3.12, 7.588], [1.981, 0.748, 6.089], [4.634, 2.232, 10.312], [0.733, 1.426, 9.937], [5.436, 9.02, 8.945], [2.536, 9.471, 14.057], [7.337, 3.072, 5.983], [9.196, 7.953, 7.529], [1.437, 8.235, 7.453], [0.46, -0.036, 10.652], [5.262, 7.227, 13.984], [3.868, 2.606, 18.778], [2.247, -0.043, 21.948], [0.494, 6.356, 22.372], [2.878, 8.193, 16.447], [2.25, 9.204, 20.364], [7.598, 8.056, 18.732], [5.748, 9.211, 20.36], [9.246, -0.042, 21.946], [5.747, 6.684, 20.561], [8.678, 9.982, 18.504], [5.747, -0.039, 21.944], [7.954, 5.322, 18.194], [5.227, 3.261, 13.805], [5.747, 1.434, 20.554], [5.594, 1.724, 18.142], [7.498, 7.798, 20.844], [7.498, 3.916, 22.317], [5.747, 5.21, 21.949], [0.499, 2.544, 20.846], [3.998, 3.915, 22.32], [0.53, 2.59, 18.701], [4.248, 3.131, 15.655], [0.912, 3.125, 15.031], [2.63, 3.725, 13.766], [2.283, 3.415, 16.46], [0.274, 5.173, 18.26], [1.445, 0.161, 17.556], [0.497, 3.914, 22.317], [9.248, 6.679, 20.551], [8.534, -0.294, 14.572], [7.5, 6.358, 22.371], [4.284, 5.176, 15.527], [7.498, 2.548, 20.843], [2.247, 6.676, 20.558], [0.582, 7.982, 18.702], [3.996, 7.796, 20.848], [9.192, 3.686, 18.082], [7.498, 9.166, 22.319], [0.496, 9.163, 22.314], [7.539, 2.566, 18.742], [2.247, 1.427, 20.556], [4.057, 8.003, 18.828], [5.612, 6.922, 17.052], [3.995, 6.356, 22.376], [5.717, 5.289, 18.336], [9.248, 1.43, 20.556], [0.444, 4.957, 14.165], [5.519, 1.567, 16.188], [2.134, 4.23, 18.344], [3.997, 2.547, 20.846], [1.964, 5.72, 13.059], [5.6, 3.732, 17.215], [2.375, 9.098, 18.207], [2.247, 5.207, 21.949], [5.747, 3.962, 20.362], [3.997, 1.107, 22.372], [3.999, 9.165, 22.321], [5.787, 9.056, 13.417], [7.496, 1.108, 22.369], [9.245, 9.207, 20.361], [9.878, 3.38, 16.205], [5.594, 8.94, 17.875], [9.248, 3.956, 20.36], [0.497, 1.105, 22.375], [9.19, 8.877, 17.0], [9.423, 6.862, 17.824], [2.512, 6.806, 14.569], [9.247, 5.21, 21.943], [3.716, 5.35, 18.408], [0.498, 7.793, 20.843], [2.25, 3.956, 20.365], [9.573, 0.884, 17.344], [9.487, 6.339, 16.037], [6.872, 0.039, 18.142], [2.04, 7.547, 12.176], [0.461, 8.701, 15.084], [0.505, 1.277, 17.852], [4.861, 0.406, 15.349], [8.579, 5.388, 13.614], [1.943, 8.288, 15.082], [3.446, 1.244, 15.052], [0.794, 1.067, 14.841], [4.292, -0.07, 18.078], [9.576, 7.672, 11.417], [9.944, -0.362, 15.603], [4.304, 6.99, 15.556], [2.25, 0.425, 14.644], [3.866, 3.61, 12.834], [9.584, 5.626, 14.737], [5.629, 0.567, 13.801]]}, "run_times": ["melt and quench of 2 cells with the learned potential PET-MAD, 64 runs (163 atoms): 3,108 to 7,064 s each on 4 vCPUs (AMD EPYC).", "r²SCAN relaxation, 128 runs (163 atoms): 104 to 1,560 s each on 16 vCPUs (AMD EPYC, Intel Xeon).", "HSE06 single point, 4 runs (163 atoms): 369 to 661 s each on 16 vCPUs (AMD EPYC, Intel Xeon)."]}